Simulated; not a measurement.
{"formula": "MgAu2F8", "space_group": "C2/m", "property": "orbital make-up of the electronic states", "method": {"name": "r²SCAN+rVV10, with Löwdin's projections of the states", "program": "our DFT code", "known_error": "In our tests on 61 crystals, our DFT code and VASP agreed within 0.05 eV on a centre and 1 point on a share nine times in ten, but another choice of orbitals often changes a share by 10 to 60% of itself, and typically moves a centre by 0.1 eV, or by 0.3 for an early metal's d and 0.7 for a metal's p."}, "notes": ["Our DFT code projects the states on free atoms' orbitals, made orthogonal by Löwdin's method, and our own script averages over energy, so counts and shares are approximate.", "A shell's centre is the mean energy of the middle 80% of its filled states, over all its element's atoms, and its marks are the means around their 10% and 90% points. Its count includes its share of the bonds, so a formally empty shell has one too.", "What a shell has below the lowest energy that is counted, as in the 2s bands of N, O and F, is left out, so its count can be short.", "Energies are from the valence-band top, and states are counted down to −12 eV. A shell may have gaps between its marks, so its centre is a mean and needn't be a level. Weight in a distant band can pull a mark far out, and the centre too.", "The shares of the highest filled and the lowest empty state are means over any states that are degenerate with them. Those within 0.3 eV can differ, since a flatter band nearby can outweigh that state.", "The rest of the states lies in shells that aren't named, such as most elements' outer s, or in no orbital, as between the atoms. Most metals' empty p shells aren't projected on, so their neighbours' counts and shares take in part of that weight.", "These states are calculated without spin–orbit coupling, which would split Au 5d.", "The remaining notes are on the crystal's structure and ground state.", "In our tests on compounds of Rh, Ir, Pd, Pt or Au with oxygen or a halogen, the gap in r²SCAN+rVV10 was typically 30 to 50% narrower than HSE06's, which may itself be too wide."], "values": {"filled_shells": {"Au 5d": {"electrons_per_atom": 8.6, "centre_eV": -2.88, "lower_mark_eV": -6.1, "upper_mark_eV": -0.5}, "F 2p": {"electrons_per_atom": 5.6, "centre_eV": -3.26, "lower_mark_eV": -5.8, "upper_mark_eV": -0.9}}, "shares_within_0.3_eV_of_the_valence_band_top_percent": {"F 2p": 49, "Au 5d": 47, "the rest": 4}, "shares_within_0.3_eV_of_the_conduction_band_bottom_percent": {"Au 5d": 53, "F 2p": 41, "the rest": 7}, "shares_of_the_highest_filled_state_percent": {"Au 5d": 52, "F 2p": 44, "the rest": 4}, "shares_of_the_lowest_empty_state_percent": {"Au 5d": 54, "F 2p": 38, "the rest": 9}}, "structure": {"cell": {"a": 8.841, "b": 6.432, "c": 5.321, "beta": 102.71}, "sites": [["Mg", "2a", 0, 0, 0], ["Au", "4i", 0.3515, 0, 0.7438], ["F", "4i", 0.1317, 0, 0.7485], ["F", "4i", 0.4323, 0, 0.2565], ["F", "8j", 0.1427, 0.1983, 0.2373]], "relaxed_in": "r²SCAN+rVV10", "starting_structure": "a calculated one from the Alexandria database"}, "ground_state": {"method": "r²SCAN+rVV10", "program": "our DFT code", "energy_above_hull_meV_per_atom": 21, "magnetic_order": "none"}, "notes_on_the_results": {"notes": ["The remaining notes are on the crystal's structure and ground state.", "The crystal lies 21 meV per atom above another structure of this formula, a measured one (COD 1510402) in space group P2_1/c."]}, "run_times": {"this_property": ["Our DFT code, r²SCAN+rVV10 single point with density of states (11 atoms, 5×5×5 k-mesh, 11×11×11 k-mesh for the density of states): 17 s on 16 vCPUs (AMD EPYC)."]}}